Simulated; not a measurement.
{"formula": "Na4Sn2Si3O12", "space_group": "R-3c", "property": "Mössbauer parameters", "of": {"nucleus": "119Sn"}, "method": {"name": "r²SCAN", "program": "dft", "known_error": "In our tests its isomer shifts missed 27 measured ones by 0.12 mm/s on average, and its splittings were typically a quarter off, and too large for tin(II)."}, "notes": ["The parameters are for atoms at rest. Velocities are for the γ ray of 23.87 keV. The splitting has the sign of eQVzz, for the excited level's tabulated quadrupole moment Q of −132 mb (Stone, IAEA, INDC(NDS)-0833, 2021).", "The isomer shift is against CaSnO₃ or SnO₂, from the density at the nucleus by a straight line that is fitted to the measured shifts of 27 sites. How well it ranks similar crystals hasn't been tested.", "Spin–orbit coupling is left out, which can move the gradients at and beside Sn. In our tests it moved some heavy elements' by next to nothing, and Bi's in Bi₂Se₃ by over half.", "The remaining notes are on the crystal's structure and ground state.", "The gap in r²SCAN is typically 20 to 30% too narrow, by our tests."], "structure": {"cell": {"a": 9.07, "c": 21.816}, "sites": [["Na", "6b", 0, 0, 0], ["Na", "18e", 0.3686, 0, 0.25], ["Sn", "12c", 0, 0, 0.1456], ["Si", "18e", 0.7054, 0, 0.25], ["O", "36f", 0.0203, 0.1839, 0.4157], ["O", "36f", 0.024, 0.2066, 0.689]], "relaxed_in": "r²SCAN", "starting_structure": "a calculated one from the Materials Project"}, "values": {"sites": {"Sn": {"isomer_shift_mm_per_s": -0.18, "quadrupole_splitting_mm_per_s": -0.26, "Vzz_1e21_V_per_m2": 3.18, "asymmetry": 0, "Vzz_axis": "along c"}}}, "ground_state": {"method": "r²SCAN", "program": "dft", "energy_above_hull_meV_per_atom": 5, "magnetic_order": "none"}, "notes_on_the_results": {"notes": ["By Löwdin's projections, Sn's valence shell holds 0.76 s and 1.46 p electrons, of which the p orbital along the axis of Vzz holds 0.48 electrons, and the two across it 0.49 each on average. These counts move charge from anions to cations, so they compare only between sites with like neighbours, and to about 0.03 electron. In our tests an imbalance of under 0.2 electron followed the gradient poorly. In a few test crystals an s electron was worth about +3.6 mm/s of shift, and a p electron −0.4."]}, "run_times": {"this_property": ["r²SCAN single point with electric field gradients (42 atoms, 80 k-points): 9 s on 16 vCPUs (AMD EPYC).", "r²SCAN single point (42 atoms, 80 k-points): 14 s on 16 vCPUs (AMD EPYC).", "Together these used 6.1 vCPU-minutes."]}}